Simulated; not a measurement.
{"formula": "TlSr(CO3)2", "space_group": "C2/c", "property": "optical response and colour of a metal", "method": {"name": "r²SCAN", "program": "dft", "known_error": "In our tests on 21 metals, its reflectance near 633 nm missed the measured one by 4 percentage points in the median, but by 19 to 28 in copper, TiN and AuAl₂, and in an earlier test by 38 in VN."}, "notes": ["The spectrum is that of independent particles, without local fields or spin–orbit coupling. The free electrons' damping isn't calculated, but taken as 0.1 eV. The transitions between bands are smeared by 0.1 eV, and their lifetimes, which would smooth peaks and dips, are left out.", "A reflectance is a flat surface's at normal incidence, and the colour is that of its mirror reflection in daylight. They and ε are means over polarisations. The film is free-standing and has that mean ε, and the sunlight is AM1.5G. The sphere is far smaller than the wavelength, and a value for a range is a mean over photon energy. The dip is the lowest clear local minimum from 390 to 750 nm, and its place is only rough."], "caution": "Some of these results are doubtful; see the notes after them.", "values": {"unscreened_plasma_energy_of_free_electrons_eV": null, "polarisation_of_plasmon_and_onset": "none, as they are those of the mean ε", "lowest_plasmon_eV": null, "interband_onset_eV": null, "reflectance_percent": {"450 nm": 11, "550 nm": 5, "633 nm": 11, "650 nm": 11}, "permittivity_at_633_nm": {"ε1": 2.3, "ε2": 1.7}, "dip_in_reflectance": {"wavelength_nm": 540, "reflectance_percent": 5}, "interband_ε2": {"0.5 eV": 12, "0.75 eV": 3.9, "1 eV": 0.63, "1.25 eV": 0.2, "1.5 eV": 0.55, "2 eV": 1.6, "3 eV": 1.3, "5 eV": 1.0}, "colour_CIELAB": {"L*": 32, "a*": 18, "b*": -10, "C*": 20}, "sunlight_absorbed_by_an_opaque_piece_percent": 82, "daylight_through_a_10_nm_film_percent": 92, "width_of_hyperbolic_range_eV": 0.42, "absorption_of_a_small_sphere_in_water_um2_per_um3": {"400 to 700 nm": 5.3, "700 to 1350 nm": 9.7}, "mean_interband_ε2_from_800_to_2500_nm": 2.4}, "structure": {"cell": {"a": 9.248, "b": 9.704, "c": 6.584, "beta": 110.22}, "sites": [["Tl", "4e", 0, 0.0919, 0.25], ["Sr", "4e", 0, 0.6334, 0.25], ["C", "8f", 0.2602, 0.1602, 0.7667], ["O", "8f", 0.1314, 0.4246, 0.1524], ["O", "8f", 0.1198, 0.1212, 0.6531], ["O", "8f", 0.279, 0.2912, 0.7983]], "relaxed_in": "r²SCAN", "starting_structure": "a calculated one from the Alexandria database"}, "ground_state": {"method": "r²SCAN", "program": "dft", "energy_above_hull_meV_per_atom": 79, "magnetic_order": "none"}, "notes_on_the_results": {"notes": ["In this method it is a semimetal, whose few free carriers depend on how the Fermi level is smeared. Their plasma energy comes out about 1.3 eV (1.8 at 40° from a, 1.0 along b and 0.9 at 20° from c), which is too rough to count as a value, and the plasmon gets none either.", "Up to 8 eV, the mean ε₂ of the transitions between bands has local peaks of 1.8 at 1.9 eV, 2.2 at 3.4 eV, 1.2 at 4.9 eV and 4.8 at 7.7 eV. It is already over 1 at 0.3 eV, the lowest energy that is looked at, so no onset is given. But it falls under 1 higher up. Counting only energies below 5 eV, it stays there longest from 2.15 eV, and that stretch ends at 2.92 eV.", "At 633 nm, by axis, ε is 1.3 + 2.9i nearly perpendicular to the bc plane, 2.7 + 0.42i at 7° from c and 3.0 + 1.9i along b. Depending on the polarisation, the reflectance runs from 5 to 18%, a contrast of 12 points by the unrounded values.", "Between 0.5 and 5 eV, a small sphere of it in water absorbs with its most prominent peak at 1.02 eV, where its cross-section for each volume is 66 μm² per μm³ and ε is −3.5 + 0.60i for the polarisation that absorbs most. The sphere's plasmon needs ε₁ near −3.5 and a small ε₂.", "From 0.85 eV to 1.27 eV the crystal is hyperbolic: ε₁ is negative for one polarisation and positive for another, and in both larger in size than ε₂. The loss matters least at 1.04 eV, where ε is −3.1 + 0.53i at 52° from a and 2.0 + 0.18i at 31° from c. Its lower end is set by the positive ε₁, and just beyond it ε is 0.79 + 0.81i at 29° from c. Its upper end is set by the negative ε₁, and just beyond it ε is −0.21 + 0.22i at 51° from c.", "The remaining notes are on the crystal's structure and ground state.", "The crystal's relaxation moved far from the starting structure.", "The ground state's bands, in r²SCAN, touch or overlap only slightly, and that functional can close a real gap."]}, "run_times": {"this_property": ["r²SCAN single point with independent-particle optics (20 atoms, 245 k-points, 164 bands, k·p interpolation between the k-points): 76 s on 16 vCPUs (Intel Xeon)."]}}